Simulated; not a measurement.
{"formula": "HfTe6Cl6", "space_group": "Pbcm", "property": "electric field gradients and quadrupole couplings", "method": {"name": "r²SCAN+rVV10", "program": "dft", "known_error": "In our tests on 74 crystals, 83 quadrupole couplings of various elements lay typically 10% from the measured ones, and within 25% four times in five, though small ones can be far off."}, "notes": ["The gradients are for atoms at rest. Vzz is the tensor's principal value of largest size. A coupling is the size of eQVzz/h, for the isotope's tabulated quadrupole moment Q (Stone, IAEA, INDC(NDS)-0833, 2021). A site's number counts its element's sites in the structure's order.", "Spin–orbit coupling is left out, which can move the gradients at and beside Hf and Te. In our tests it moved some heavy elements' by next to nothing, and Bi's in Bi₂Se₃ by over half.", "The remaining notes are on the crystal's structure and ground state.", "The gap in r²SCAN+rVV10 is typically 20 to 30% too narrow, by our tests."], "values": {"sites": {"Hf": {"Vzz_1e21_V_per_m2": -10.7, "asymmetry": 0.24, "isotope": "177Hf", "quadrupole_coupling_size_MHz": 869, "highest_NQR_line_MHz": 185}, "Te1": {"Vzz_1e21_V_per_m2": -103, "asymmetry": 0.3}, "Te2": {"Vzz_1e21_V_per_m2": -101, "asymmetry": 0.1}, "Te3": {"Vzz_1e21_V_per_m2": -86.8, "asymmetry": 0.37}, "Te4": {"Vzz_1e21_V_per_m2": -29.8, "asymmetry": 0.13}, "Cl1": {"Vzz_1e21_V_per_m2": 4.29, "asymmetry": 0.1, "Vzz_axis": "towards a neighbouring Hf", "isotope": "35Cl", "quadrupole_coupling_size_MHz": 8.47, "highest_NQR_line_MHz": 4.24}, "Cl2": {"Vzz_1e21_V_per_m2": 5.03, "asymmetry": 0.33, "Vzz_axis": "towards a neighbouring Hf", "isotope": "35Cl", "quadrupole_coupling_size_MHz": 9.93, "highest_NQR_line_MHz": 5.05}, "Cl3": {"Vzz_1e21_V_per_m2": 7.67, "asymmetry": 0.59, "Vzz_axis": "at 15° to its shortest bond (to Hf)", "isotope": "35Cl", "quadrupole_coupling_size_MHz": 15.1, "highest_NQR_line_MHz": 8.0}, "Cl4": {"Vzz_1e21_V_per_m2": 5.96, "asymmetry": 0.69, "Vzz_axis": "towards a neighbouring Hf", "isotope": "35Cl", "quadrupole_coupling_size_MHz": 11.8, "highest_NQR_line_MHz": 6.34}}}, "structure": {"cell": {"a": 10.936, "b": 10.929, "c": 13.167}, "sites": [["Hf", "4d", 0.2373, 0.2018, 0.25], ["Te", "4c", 0.516, 0.25, 0], ["Te", "4d", 0.2296, 0.7637, 0.25], ["Te", "8e", 0.1143, 0.6296, 0.5255], ["Te", "8e", 0.3207, 0.5985, 0.1011], ["Cl", "4d", 0.0677, 0.0578, 0.25], ["Cl", "4d", 0.4127, 0.337, 0.25], ["Cl", "8e", 0.1434, 0.1708, 0.6183], ["Cl", "8e", 0.3414, 0.0747, 0.1198]], "relaxed_in": "r²SCAN+rVV10", "starting_structure": "a measured one from the Crystallography Open Database"}, "ground_state": {"method": "r²SCAN+rVV10", "program": "dft", "energy_above_hull_meV_per_atom": 0, "magnetic_order": "none"}, "notes_on_the_results": {"notes": ["By Löwdin's projections, Cl2's p orbital along the axis of Vzz holds 1.76 electrons, and the two across it 1.85 each on average; Cl3's p orbital along the axis of Vzz holds 1.73 electrons, and the two across it 1.87 each on average; Cl4's p orbital along the axis of Vzz holds 1.76 electrons, and the two across it 1.86 each on average. These counts move charge from anions to cations, so they compare only between sites with like neighbours, and to about 0.03 electron. In our tests an imbalance of under 0.2 electron followed the gradient poorly."]}, "run_times": {"this_property": ["r²SCAN+rVV10 single point with electric field gradients (52 atoms, 36 k-points): 96 s on 16 vCPUs (Intel Xeon).", "r²SCAN+rVV10 single point (52 atoms, 36 k-points): 89 s on 16 vCPUs (AMD EPYC).", "Together these used 49 vCPU-minutes."]}}